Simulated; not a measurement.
{"formula": "Sr3AlV2O9", "space_group": "P-3m1", "property": "orbital make-up of the electronic states", "method": {"name": "r²SCAN+U (U = 1 eV on V), with Löwdin's projections of the states", "program": "our DFT code", "known_error": "In our tests on eleven compounds of Cr to Ni, VASP's U, which acts on other orbitals than our DFT code's, gave the d states 1 to 9 points more of the valence edge, in one made the lowest empty state another band's, and moved the d states' centre up by up to 0.4 eV and the anion's p down by up to 0.6 in the five where those were compared, while another choice of orbitals often changes a share by 10 to 60% of itself."}, "notes": ["Our DFT code projects the states on free atoms' orbitals, made orthogonal by Löwdin's method, and our own script averages over energy, so counts and shares are approximate.", "A shell's centre is the mean energy of the middle 80% of its filled states, over all its element's atoms, and its marks are the means around their 10% and 90% points. Its count includes its share of the bonds, so a formally empty shell has one too.", "What a shell has below the lowest energy that is counted, as in the 2s bands of N, O and F, is left out, so its count can be short.", "Energies are from the Fermi level, and states are counted down to −12 eV. A shell may have gaps between its marks, so its centre is a mean and needn't be a level. Weight in a distant band can pull a mark far out, and the centre too.", "The U lowers the filled states of the shell that it acts on and raises the empty ones, so these figures depend on its size.", "Densities of states are of both spins, and are converged to about 5%, except beside narrow peaks and in dips. Those at the Fermi level are averaged over about 0.1 eV, so beside a steep edge they take in its tail.", "The rest of the states lies in shells that aren't named, such as most elements' outer s, or in no orbital, as between the atoms. Most metals' empty p shells aren't projected on, so their neighbours' counts and shares take in part of that weight.", "The empty d shell of Sr is projected on for the shares, and not for the counts.", "The d shell of Sr is wide enough to take in part of the neighbours' states, so its weight at the Fermi level can be too high.", "The remaining notes are on the crystal's structure and ground state.", "r²SCAN+U can choose the wrong magnetic order, or give one to a crystal that really has none.", "A U can give moments to a compound with one d electron that really has none, as it does the metal SrVO₃, and VO₂, whose ions really pair."], "caution": "The crystal's structure or ground state is in some doubt; see the notes after the results.", "values": {"filled_shells": {"Al 3p": {"electrons_per_atom": 0.6, "centre_eV": -5.76, "lower_mark_eV": -6.6, "upper_mark_eV": -3.4}, "V 3d": {"electrons_per_atom": 2.9, "centre_eV": -4.85, "lower_mark_eV": -6.5, "upper_mark_eV": -1.0}, "O 2p": {"electrons_per_atom": 5.1, "centre_eV": -4.03, "lower_mark_eV": -6.2, "upper_mark_eV": -2.2}}, "states_at_the_fermi_level_per_eV_per_atom": 0.2, "mean_states_per_eV_per_atom_in_ranges_from_the_fermi_level": {"−1.5 to 0 eV": 0.045, "−0.3 to 0 eV": 0.18, "0 to 0.3 eV": 0.19, "0 to 1.5 eV": 0.34}, "shares_at_the_fermi_level_percent": {"V 3d": 73, "O 2p": 23, "Sr 4d": 2, "the rest": 2}, "states_at_the_fermi_level_per_eV_per_atom_of_its_element": {"Sr 4d": 0.02, "Al 3p": 0.006, "V 3d": 1.09, "O 2p": 0.078}}, "structure": {"cell": {"a": 5.385, "c": 6.611}, "sites": [["Sr", "1a", 0, 0, 0], ["Sr", "2d", "1/3", "2/3", 0.3324], ["Al", "1b", 0, 0, 0.5], ["V", "2d", "1/3", "2/3", 0.8253], ["O", "3e", 0.5, 0, 0], ["O", "6i", 0.1671, 0.8329, 0.6671]], "relaxed_in": "r²SCAN+U (U = 1 eV on V)", "starting_structure": "a calculated one from the Alexandria database"}, "ground_state": {"method": "r²SCAN+U", "program": "our DFT code", "energy_above_hull_meV_per_atom": 56, "magnetic_order": "ferromagnetic", "kind_of_order_is_decided_in_this_method": false}, "notes_on_the_results": {"notes": ["Within 1.5 eV of the Fermi level the density of states, per eV and atom and averaged over about 0.1 eV, is highest (0.73) at +0.80 eV. It stays above half of that from +0.58 to +0.97 eV. Unaveraged, it is under 0.002, as in a gap or a very light band, from about −1.48 to −0.48 eV.", "The remaining notes are on the crystal's structure and ground state.", "The magnetic order is undecided, since the lowest states are too close to rank with confidence.", "The V ions lie on a symmetry axis and, by a rough count from the net moment, may have their d level partly filled, and no run started from a Jahn–Teller distortion that alternates from ion to ion. So r²SCAN+U could have missed a gap that needs such a distortion, or an order of the orbitals or charges.", "The electrons with a U may settle in several states, and this is the lowest that a search found in this cell.", "The ground state's Fermi level lies about 0.5 eV above a gap of about 1.0 eV, with 1 electron between them for every 15 atoms.", "The crystal comes out as a metal with its U, which suits insulators: a U favours moments, and an order of charges or orbitals that would open a gap can be missed."]}, "run_times": {"this_property": ["Our DFT code, r²SCAN+U single point with density of states, 2 runs (15 atoms, 384 k-points, 1,960-point k-mesh for the density of states, spin-polarised): 41 to 46 s each on 16 vCPUs (AMD EPYC).", "Of these, the runs added for the analysis of the shells (methods run: r²SCAN+U) used 11 vCPU-minutes.", "Of these, the runs added for the analysis of the Fermi level (methods run: r²SCAN+U) used 12 vCPU-minutes.", "A calculation may also rest on runs that weren't added for it."]}}